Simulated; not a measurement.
{"formula": "Ni13Pt2", "space_group": "P-1", "property": "Bader charges", "method": {"name": "r²SCAN, with Bader's analysis of the density", "program": "our DFT code", "known_error": "In our tests on over 100 crystals, our DFT code's and VASP's mean charges of an element differed by 0.01 e in the median, and by about 0.3 e at most, in perchlorates, where our DFT code's match a calculation with all the electrons."}, "notes": ["Sites are numbered by element in the order of the structure's list, and are given only where an element's atoms differ by 0.05 e or more.", "A Bader charge is not an oxidation state: in a salt it's usually smaller, and in an alloy it also counts how the atoms share the space.", "Our own script averages the atoms' charges, and gives any maximum of the density on a bond between two like atoms of a non-metal or metalloid to those atoms.", "Electrons between the atoms, as in an electride, count as an atom's unless the density has a maximum there.", "The values leave out spin–orbit coupling.", "The remaining notes are on the crystal's structure and ground state.", "r²SCAN can give a metal moments that are too large, or that the real one lacks, and can choose the wrong order."], "structure": {"cell": {"a": 4.33, "b": 6.571, "c": 6.627, "alpha": 73.52, "beta": 76.74, "gamma": 88.96}, "sites": [["Ni", "1a", 0, 0, 0], ["Ni", "2i", 0.0669, 0.1288, 0.305], ["Ni", "2i", 0.1881, 0.3753, 0.9415], ["Ni", "2i", 0.256, 0.5022, 0.2427], ["Ni", "2i", 0.3101, 0.6292, 0.5702], ["Ni", "2i", 0.3763, 0.7498, 0.8726], ["Ni", "2i", 0.4383, 0.8809, 0.1822], ["Pt", "2i", 0.1346, 0.2419, 0.6206]], "relaxed_in": "r²SCAN", "starting_structure": "a calculated one from the Alexandria database"}, "values": {"mean_charges_e": {"Ni": 0.1, "Pt": -0.67}, "charges_of_unlike_sites_e": {"Ni1": 0.06, "Ni2": 0.14, "Ni3": 0.06, "Ni4": 0.11, "Ni5": 0.17, "Ni6": 0.06, "Ni7": 0.11}, "mean_basin_volumes_Å3": {"Ni": 10.8, "Pt": 17.5}}, "ground_state": {"method": "r²SCAN", "program": "our DFT code", "energy_above_hull_meV_per_atom": 91, "magnetic_order": "ferromagnetic"}, "run_times": {"this_property": ["Our DFT code, r²SCAN single point with Bader charges (15 atoms, 560 k-points, spin-polarised): 4.5 min on 16 vCPUs (AMD EPYC)."]}}